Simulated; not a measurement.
{"formula": "Cs3Tl3SrBr8", "space_group": "R-3m", "property": "refractive index and optical absorption", "method": {"name": "r²SCAN+rVV10 by independent particles, moved to HSE06's gap, without excitons, local fields, phonons or spin–orbit coupling", "program": "dft", "known_error": "In our tests on 54 crystals with direct gaps over 1.2 eV, it missed the refractive index measured below the gap by 3% on average, while Abbe numbers were about a quarter too high, and absorption near the edge was often only half the measured."}, "notes": ["If p, d or f levels of Tl form a band edge, spin–orbit coupling mixes them, which can shrink the spread between polarisations.", "The onsets share the error of HSE06's gap. In our tests on ten halides of Tl or Pb, HSE06 without spin–orbit coupling missed the measured gap by 0.3 eV on average, either way.", "In our tests on five halides of Tl or Pb, HSE06's gap with the coupling was 0.4 to 1.0 eV narrower than the measured one.", "Coordinates of k are in the reciprocal axes of the conventional cell.", "The remaining notes are on the crystal's structure and ground state.", "Without spin–orbit coupling, the gap in r²SCAN+rVV10 of a halide of Tl or Pb is typically about 10% too narrow.", "With spin–orbit coupling a gap in r²SCAN+rVV10 is usually too narrow, so it needn't be nearer the real one than the gap without."], "caution": "Some of these results are doubtful; see the notes after them.", "structure": {"cell": {"a": 9.469, "c": 25.001}, "sites": [["Cs", "9d", 0.5, 0, 0.5], ["Tl", "9e", 0.5, 0, 0], ["Sr", "3a", 0, 0, 0], ["Br", "6c", 0, 0, 0.2578], ["Br", "18h", 0.153, 0.847, 0.0695]], "relaxed_in": "r²SCAN+rVV10", "starting_structure": "a calculated one from the Alexandria database"}, "values": {"refractive_index_at_long_wavelengths": 1.79, "electronic_permittivity": 3.2, "refractive_index_at_589_nm": 1.84, "refractive_index_at_589_nm_by_polarisation": {"across c": 1.84, "along c": 1.83}, "birefringence_at_long_wavelengths": 0.013, "birefringence_at_589_nm": 0.015, "abbe_number": 24, "onset_of_direct_absorption_at_1_per_μm_eV": 4.68, "onset_above_band_gap_eV": 0.28, "onset_of_direct_absorption_at_10_per_μm_eV": 5.16, "direct_absorption_at_589_nm_per_μm": 0, "efficiency_of_an_ideal_solar_cell_0.5_μm_thick_by_direct_absorption_percent": 0.0}, "ground_state": {"method": "r²SCAN+rVV10", "program": "dft", "energy_above_hull_meV_per_atom": 56, "magnetic_order": "none"}, "notes_on_the_results": {"notes": ["Every transition is moved up by 0.53 eV, which makes the least direct gap 4.59 eV, as in HSE06. The band gap in HSE06 is 4.40 eV, and without phonons nothing is absorbed between the two.", "The transition across r²SCAN+rVV10's least direct gap, at the zone-boundary point k = (0, 0, 1.5), is allowed: its Kane energy 2|p|²/m is 1.36 eV, as a mean over polarisations (0.30 across c and 3.5 along c). That is summed over the 3 transitions within about 0.03 eV of the lowest.", "Some polarisation reaches 1 per μm at 4.63 eV, and at 4.86 eV all of them do, a spread of 0.23 eV. By axis, it is first reached at 4.86 eV across c and 4.63 eV along c.", "Up to 12 eV, the mean ε₂, smoothed by 0.1 eV, has peaks of 6.2 at 6.3 eV and 3.1 at 9.6 eV.", "Spin–orbit coupling, which is left out, narrows the least direct gap by 0.25 eV, and may move the onsets by as much."]}, "run_times": {"this_property": ["HSE06 single point (15 atoms, 2×2×2 k-mesh): 16 s on 16 vCPUs (Intel Xeon).", "r²SCAN+rVV10 single point with independent-particle optics (15 atoms, 3×3×3 k-mesh, 178 bands, k·p interpolation between the k-points): 1.7 min on 4 vCPUs (Intel Xeon).", "r²SCAN+rVV10 single point with independent-particle optics (15 atoms, 3×3×3 k-mesh, 1 k-point for the optics, 53 empty bands): 66 s on 4 vCPUs (Intel Xeon).", "Together these used 16 vCPU-minutes."]}}